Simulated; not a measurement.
{"formula": "Mn2TiGe", "space_group": "Fm-3m", "property": "orbital make-up of the electronic states", "method": {"name": "r²SCAN, with Löwdin's projections of the states", "program": "our DFT code", "known_error": "In our tests on 61 crystals, our DFT code and VASP agreed within 0.05 eV on a centre and 1 point on a share nine times in ten, but another choice of orbitals often changes a share by 10 to 60% of itself, and typically moves a centre by 0.1 eV, or by 0.3 for an early metal's d and 0.7 for a metal's p."}, "notes": ["Our DFT code projects the states on free atoms' orbitals, made orthogonal by Löwdin's method, and our own script averages over energy, so counts and shares are approximate.", "A shell's centre is the mean energy of the middle 80% of its filled states, over all its element's atoms, and its marks are the means around their 10% and 90% points. Its count includes its share of the bonds, so a formally empty shell has one too.", "Energies are from the Fermi level, and states are counted down to −12 eV, or −17 for Ti 3d, Ge 4s and Ge 4p. A shell may have gaps between its marks, so its centre is a mean and needn't be a level. Weight in a distant band can pull a mark far out, and the centre too.", "Densities of states are of both spins, and are converged to about 5%, except beside narrow peaks and in dips. Those at the Fermi level are averaged over about 0.1 eV, so beside a steep edge they take in its tail.", "The rest of the states lies in shells that aren't named, such as most elements' outer s, or in no orbital, as between the atoms. Most metals' empty p shells aren't projected on, so their neighbours' counts and shares take in part of that weight.", "The remaining notes are on the crystal's structure and ground state.", "r²SCAN can give a metal moments that are too large, or that the real one lacks, and can choose the wrong order.", "r²SCAN's large moments on Mn made several metals' volumes over 5% too large in our tests."], "values": {"filled_shells": {"Mn 3d": {"electrons_per_atom": 5.8, "centre_eV": -2.38, "lower_mark_eV": -4.1, "upper_mark_eV": -0.6}, "Ti 3d": {"electrons_per_atom": 3.1, "centre_eV": -1.63, "lower_mark_eV": -4.4, "upper_mark_eV": -0.4}, "Ge 4s": {"electrons_per_atom": 1.4, "centre_eV": -9.8, "lower_mark_eV": -10.6, "upper_mark_eV": -6.4}, "Ge 4p": {"electrons_per_atom": 3.4, "centre_eV": -3.96, "lower_mark_eV": -5.7, "upper_mark_eV": -1.2}}, "states_at_the_fermi_level_per_eV_per_atom": 0.56, "mean_states_per_eV_per_atom_in_ranges_from_the_fermi_level": {"−1.5 to 0 eV": 0.9, "−0.3 to 0 eV": 0.69, "0 to 0.3 eV": 0.44, "0 to 1.5 eV": 0.57}, "shares_at_the_fermi_level_percent": {"Mn 3d": 56, "Ti 3d": 19, "Ge 4p": 12, "Ge 4s": 1, "the rest": 12}, "states_at_the_fermi_level_per_eV_per_atom_of_its_element": {"Mn 3d": 0.63, "Ti 3d": 0.43, "Ge 4s": 0.025, "Ge 4p": 0.26}}, "structure": {"cell": {"a": 6.075}, "sites": [["Mn", "8c", 0.25, 0.25, 0.25], ["Ti", "4a", 0, 0, 0], ["Ge", "4b", 0.5, 0.5, 0.5]], "relaxed_in": "r²SCAN", "starting_structure": "a calculated one from the Alexandria database"}, "ground_state": {"method": "r²SCAN", "program": "our DFT code", "energy_above_hull_meV_per_atom": 160, "magnetic_order": "ferrimagnetic"}, "notes_on_the_results": {"notes": ["Within 1.5 eV of the Fermi level the density of states, per eV and atom and averaged over about 0.1 eV, is highest (1.37) at −0.75 eV. It stays above half of that from −1.23 to −0.12 eV. Within 1.5 eV of the Fermi level it is lowest (0.27) at +0.50 eV."]}, "run_times": {"this_property": ["Our DFT code, r²SCAN single point with density of states (4 atoms, 10×10×10 k-mesh, 19×19×19 k-mesh for the density of states, spin-polarised): 43 s on 4 vCPUs (Intel Xeon)."]}}